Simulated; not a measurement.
{"reaction": "Ir(OAc)3 → Ir(OAc)2 + OAc", "what": "Loss of OAc from tris(acetato)iridium as a radical, in the gas", "ligands": {"OAc": "acetato"}, "about": "Each species is calculated as one uncharged molecule in vacuum, in its lowest form found, whatever its form in a real solid, liquid or vapour. Molecules are chosen to fill series, and some have never been made.", "series": ["Loss of OAc from M(OAc)3 as a radical, in the gas", "Loss of X from IrX3 as a radical, in the gas"], "method": {"program": "The DFT code, in Gaussian basis sets, with all electrons and scalar relativity (X2C).", "structures": "Shapes, conformers and spins were searched with the learned potential OrbMol-v2. The lowest few of each spin were then relaxed in PBE0-D3(BJ), which also gave the harmonic vibrations. That used x2c-TZVPPall on C and H, and the energies' basis on other atoms.", "energies": "Single points on those structures, each with a search for lower electronic states, in x2c-TZVPPall (quadruple zeta from K on) with added diffuse functions, and with no counterpoise correction. Open shells are unrestricted, and so is a singlet where that lowers it. Each species has the spin that is lowest in ωB97M-V, which is the main method. ωB97M(2) is a double hybrid. Its second-order term can fail badly for a partly filled d shell, above all in the first row.", "CCSD(T)": "On restricted Hartree–Fock orbitals, in x2c-TZVPPall, plus MP2's change on going to x2c-QZVPPall with added diffuse functions. Hf to Hg instead have cc-pwCVTZ-PP and cc-pwCVQZ-PP, with core potentials. The valence is correlated, with any shells just under it, and the rest is frozen. It isn't extrapolated to a complete basis. Where CCSD(T)'s reference wasn't Hartree–Fock's lowest determinant, both runs of MP2 kept that reference, by maximum overlap. ", "thermal_terms": "An ideal gas at 1 bar, of rigid rotors with PBE0-D3(BJ)'s unscaled harmonic vibrations. The entropy of modes under about 100 cm⁻¹ is damped by Grimme's formula. Only one conformer counts, so entropies and free energies of floppy molecules are rough. All the methods share these terms, and the spin–orbit shift.", "charges_and_bond_orders": "Intrinsic charges and spin populations come from the DFT code's own form of intrinsic atomic orbitals, and bond orders are Wiberg–Mayer indices in similar orbitals.", "spin_orbit_coupling": "Its shift is that of self-consistent two-component PBE0, in a triple-zeta basis with spin–orbit core potentials on heavy atoms. A light degenerate radical has its first-order lowering instead, and a free F, Cl or Br atom has its hydride's shift plus that lowering (an atom's from the DFT code's built-in PBE atom)."}, "check_against_measurements": "This reaction counts as unchecked, as the check had too few cases like it. On 30 measured transition metals' bond enthalpies (nearly all to F, Cl or methyl, and none of them to Zr or Hf), ωB97M-V is off by a mean of 18 kJ/mol (4.8%), and passes the marks that were set beforehand.", "check_of_the_search": "Of 139 random reactions that were searched again, with 2.5 times the effort and other random starts, 0 of 263 species and 2 of 32 saddles came out over 4 kJ/mol lower. The largest fall in a barrier was 41 kJ/mol (13%). The reaction enthalpies moved by a mean of 0.1 kJ/mol (0.04%). That leaves out 1 whose repeat hadn't ended.", "doubts": ["Some of these results are doubtful; see the notes after them."], "products_less_reactants": {"enthalpy_at_298_K_kJ_per_mol": {"ωB97M-V": 329.3, "PBE0-D3(BJ)": 309.5, "r²SCAN-D4": 307.7, "ωB97M(2)": 339.8, "CCSD(T)": 330.7}, "agreement": "The 5 values agree on its sign. They span 32 kJ/mol, or 10% of ωB97M-V's.", "its_parts_kJ_per_mol": {"ωB97M-V electronic energy": 353.7, "spin–orbit shift": -11.5, "PBE0-D3(BJ) zero-point energy": -15.3, "heating to 298 K": 2.4}, "PBE0-D3(BJ)_entropy_at_298_K_J_per_mol_K": 204, "ωB97M-V_Gibbs_energy_at_1_bar_kJ_per_mol": {"298 K": 268, "500 K": 226, "700 K": 185}, "D3(BJ)_dispersion's_part_of_PBE0's_value_kJ_per_mol": 12.4}, "the_broken_bond_in_PBE0-D3(BJ)": {"ligand": "OAc", "binds": "by 2 of its 2 possible donor atoms", "distances_Å": {"Ir–O": [2.06, 2.06]}, "sum_of_those_bonds'_orders": 0.86, "ligand's_intrinsic_charge_e": -0.39, "ligand's_Bader_charge_e": -0.49, "electronic_energy_to_part_the_unrelaxed_fragments_kJ_per_mol": 494, "their_relaxation_afterwards_kJ_per_mol": {"the rest": -155, "the ligand": -5}}, "ceilings_on_the_rate": {"method": "A rough ceiling, as no path was searched: the equilibrium constant, times the rate at which the two products would rejoin if every collision of hard spheres 5 Å across did so, and at most kT/h. A barrier to rejoining, a change of spin or the need to line up makes the real rate lower, perhaps by powers of ten. It's the forward rate alone, in the high-pressure limit, so a small molecule at a reactor's pressure can be far slower, and a surface far faster. The rates aren't checked against measurements, and an error of 10 kJ/mol changes one 8-fold at 300 °C. The methods share their entropies, whose error can be tenfold too, and isn't in the spread.", "200 °C": {"log10_of_the_rate_per_s": {"ωB97M-V": -15.9, "PBE0-D3(BJ)": -13.7, "r²SCAN-D4": -13.5, "ωB97M(2)": -17.0, "CCSD(T)": -16.0}, "spread_across_methods_in_powers_of_ten": 3.5, "in_ωB97M-V": {"set_by": "the products' parting", "ΔH_kJ_per_mol": 328, "log10_of_the_prefactor_of_exp(−ΔH/RT)_per_s": 20.3}}, "300 °C": {"log10_of_the_rate_per_s": {"ωB97M-V": -9.6, "PBE0-D3(BJ)": -7.8, "r²SCAN-D4": -7.6, "ωB97M(2)": -10.5, "CCSD(T)": -9.7}, "spread_across_methods_in_powers_of_ten": 2.9, "in_ωB97M-V": {"set_by": "the products' parting", "ΔH_kJ_per_mol": 327, "log10_of_the_prefactor_of_exp(−ΔH/RT)_per_s": 20.2}}, "400 °C": {"log10_of_the_rate_per_s": {"ωB97M-V": -5.1, "PBE0-D3(BJ)": -3.6, "r²SCAN-D4": -3.5, "ωB97M(2)": -6.0, "CCSD(T)": -5.2}, "spread_across_methods_in_powers_of_ten": 2.5, "in_ωB97M-V": {"set_by": "the products' parting", "ΔH_kJ_per_mol": 326, "log10_of_the_prefactor_of_exp(−ΔH/RT)_per_s": 20.2}}}, "species": [{"species": "Ir(OAc)3", "name": "tris(acetato)iridium", "formula": "C6H9IrO6", "spin": "singlet", "spins_tried": ["singlet", "triplet", "quintet"], "starts_relaxed": {"by the learned potential": 46, "by DFT, until clearly higher": 3}, "in_PBE0-D3(BJ)": {"bonds_to_the_centre": [{"ligand": "OAc", "count": 3, "binds": "by 2 of its 2 possible donor atoms", "distances_Å": {"Ir–O": [2.06, 2.06]}, "sum_of_those_bonds'_orders": 0.86, "ligand's_intrinsic_charge_e": -0.39}], "angles_degrees": {"O–Ir–O": [63, 85, 107, 167]}, "centre's_charge_e": {"intrinsic": 1.18, "Bader": 1.48}, "dipole_moment_D": 0.14, "highest_filled_level_eV": -6.44, "orbital_gap_eV": 5.8, "zero_point_energy_kJ_per_mol": 412.9, "entropy_at_298_K_J_per_mol_K": 499, "strongest_harmonic_infrared_bands_[cm⁻¹,km/mol]": [[387, 99], [714, 226], [1445, 164], [1548, 1059], [1584, 159]], "atoms_Å": "Ir 0.000 0.000 0.000; O 0.479 -1.609 -1.194; C 0.056 -1.000 -2.223; C 0.057 -1.622 -3.569; O -0.389 0.169 -2.016; H 0.878 -2.330 -3.653; H 0.124 -0.855 -4.337; H -0.881 -2.165 -3.703; O 0.234 -0.622 1.950; C -0.847 -1.283 1.893; C -1.381 -2.030 3.056; O -1.450 -1.238 0.779; H -1.981 -1.349 3.664; H -2.017 -2.846 2.719; H -0.562 -2.403 3.668; O 1.438 1.436 -0.338; C 0.783 2.284 0.340; C 1.278 3.661 0.581; O -0.313 1.864 0.820; H 1.856 3.668 1.507; H 1.927 3.975 -0.234; H 0.439 4.345 0.695"}}, {"species": "Ir(OAc)2", "name": "bis(acetato)iridium", "formula": "C4H6IrO4", "spin": "doublet", "⟨S²⟩_in_ωB97M-V": 0.753, "spins_tried": ["doublet", "quartet"], "starts_relaxed": {"by the learned potential": 38, "by DFT, until clearly higher": 2}, "in_PBE0-D3(BJ)": {"bonds_to_the_centre": [{"ligand": "OAc", "count": 2, "binds": "by 2 of its 2 possible donor atoms", "distances_Å": {"Ir–O": [2.032, 2.033]}, "sum_of_those_bonds'_orders": 0.93, "ligand's_intrinsic_charge_e": -0.39}], "angles_degrees": {"O–Ir–O": [63, 117, 180]}, "centre's_charge_e": {"intrinsic": 0.79, "Bader": 1.02}, "centre's_intrinsic_spin_population": 0.95, "dipole_moment_D": 0.01, "highest_filled_level_eV": -6.27, "orbital_gap_eV": 3.46, "zero_point_energy_kJ_per_mol": 272.6, "entropy_at_298_K_J_per_mol_K": 419, "strongest_harmonic_infrared_bands_[cm⁻¹,km/mol]": [[405, 89], [707, 181], [1442, 138], [1462, 48], [1545, 830]], "atoms_Å": "Ir 0.000 0.000 0.000; O 0.342 1.924 0.558; C -0.559 1.854 1.452; C -0.874 2.977 2.364; O -1.147 0.730 1.511; H -0.697 3.927 1.864; H -0.215 2.919 3.234; H -1.904 2.903 2.707; O -0.341 -1.924 -0.558; C 0.559 -1.854 -1.452; C 0.876 -2.977 -2.364; O 1.147 -0.730 -1.511; H 0.646 -3.926 -1.885; H 0.261 -2.885 -3.262; H 1.922 -2.934 -2.660"}}, {"species": "OAc", "name": "the neutral radical of the acetato ligand", "formula": "C2H3O2", "smiles": "CC([O])=O", "spin": "doublet", "⟨S²⟩_in_ωB97M-V": 0.757}], "notes_on_the_results": {"doubts": ["The DFT code warned of Ir(OAc)2 in CCSD(T) (reference not lowest), so that method's value is less sure.", "The DFT code warned of OAc in CCSD(T) (other roots, reference not lowest), so that method's value is less sure."]}, "run_times": ["search over shapes, conformers and spins, with the learned potential OrbMol-v2, 3 runs (7 to 22 atoms): 19 to 120 s each on 4 vCPUs (AMD EPYC).", "PBE0-D3(BJ) relaxations and vibrations, in the DFT code (22 atoms): 544 s on 16 vCPUs (AMD EPYC).", "single points in four functionals, with PBE0's charges and bond orders, in the DFT code (22 atoms): 340 s on 16 vCPUs (AMD EPYC).", "PBE0-D3(BJ) relaxations and vibrations, in the DFT code (15 atoms): 813 s on 8 vCPUs (AMD EPYC).", "single points in four functionals, with PBE0's charges and bond orders, in the DFT code (15 atoms): 339 s on 8 vCPUs (AMD EPYC).", "PBE0-D3(BJ) relaxations and vibrations, in the DFT code (7 atoms): 73 s on 4 vCPUs (AMD EPYC).", "single points in four functionals, with PBE0's charges and bond orders, in the DFT code (7 atoms): 21 s on 4 vCPUs (AMD EPYC).", "PBE0 single points without and with spin–orbit coupling, in the DFT code, 2 runs (15 to 22 atoms): 33 to 82 s each on 8 vCPUs (AMD EPYC).", "CCSD(T) in a triple-zeta basis, and MP2 in a quadruple-zeta one, in the DFT code, 2 runs (15 to 22 atoms): 59 to 143 s each on one H100.", "CCSD(T) in a triple-zeta basis, and MP2 in a quadruple-zeta one, in the DFT code (15 atoms): 148 s on one H200.", "PBE0 single points without and with spin–orbit coupling, in the DFT code (7 atoms): 17 s on 4 vCPUs (AMD EPYC).", "CCSD(T) in a triple-zeta basis, and MP2 in a quadruple-zeta one, in the DFT code, 2 runs (7 atoms): 58 to 77 s each on 8 vCPUs (AMD EPYC, Intel Xeon).", "PBE0-D3(BJ) single points of the two unrelaxed fragments, in the DFT code (15 atoms): 21 s on 8 vCPUs (AMD EPYC)."]}